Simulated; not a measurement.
{"formula": "TiIrSn", "space_group": "F-43m", "property": "optical response and colour of a metal", "method": {"name": "r²SCAN", "program": "dft", "known_error": "In our tests on 21 metals, its reflectance near 633 nm missed the measured one by 4 percentage points in the median, but by 19 to 28 in copper, TiN and AuAl₂, and in an earlier test by 38 in VN."}, "notes": ["The spectrum is that of independent particles, without local fields or spin–orbit coupling. The free electrons' damping isn't calculated, but taken as 0.1 eV. The transitions between bands are smeared by 0.1 eV, and their lifetimes, which would smooth peaks and dips, are left out.", "A reflectance is a flat surface's at normal incidence, and the colour is that of its mirror reflection in daylight. They and ε are means over polarisations. The film is free-standing and has that mean ε, and the sunlight is AM1.5G. The sphere is far smaller than the wavelength, and a value for a range is a mean over photon energy.", "These are the figures of the magnetic order that is given, and can change much with that order. The plasma energy and colour can be far off if the moments are false.", "The lowest plasmon is taken as the first energy at which ε₁ rises through zero with an ε₂ under 2, or under 5 if that zero is sharp. The strongest peak of energy loss can lie far higher.", "The remaining notes are on the crystal's structure and ground state.", "The crystal lies 59 meV per atom above another structure of this formula, one built by analogy with a form of TiRhSn, in space group Cm.", "r²SCAN can give a metal moments that are too large, or that the real one lacks, and can choose the wrong order."], "caution": "The crystal's structure or ground state is in some doubt; see the notes after the results.", "structure": {"cell": {"a": 6.172}, "sites": [["Ti", "4a", 0, 0, 0], ["Ir", "4c", 0.25, 0.25, 0.25], ["Sn", "4b", 0.5, 0.5, 0.5]], "relaxed_in": "r²SCAN", "starting_structure": "a calculated one from the Materials Project"}, "values": {"unscreened_plasma_energy_of_free_electrons_eV": 3.06, "lowest_plasmon_eV": 7.18, "interband_onset_eV": null, "reflectance_percent": {"450 nm": 52, "550 nm": 58, "633 nm": 56, "650 nm": 55}, "permittivity_at_633_nm": {"ε1": 21, "ε2": 31}, "interband_ε2": {"0.5 eV": 22, "0.75 eV": 16, "1 eV": 7.2, "1.25 eV": 3.6, "1.5 eV": 2.9, "2 eV": 31, "3 eV": 9.4, "5 eV": 10}, "colour_CIELAB": {"L*": 80, "a*": -4, "b*": 6, "C*": 8}, "sunlight_absorbed_by_an_opaque_piece_percent": 52, "daylight_through_a_10_nm_film_percent": 15, "absorption_of_a_small_sphere_in_water_um2_per_um3": {"400 to 700 nm": 13, "700 to 1350 nm": 2.9}, "mean_interband_ε2_from_800_to_2500_nm": 9.6}, "ground_state": {"method": "r²SCAN", "program": "dft", "energy_above_hull_meV_per_atom": 59, "magnetic_order": "ferromagnetic"}, "notes_on_the_results": {"notes": ["The mean ε₁ first rises through zero at 0.89 eV, but with an ε₂ of 12 that is too damped to count as a plasmon. The lowest zero that is sharp, or has little loss, is the plasmon at 7.18 eV.", "Up to 8 eV, the mean ε₂ of the transitions between bands has local peaks of 31 at 2.1 eV, 20 at 4.6 eV and 9.1 at 6.3 eV. It is already over 1 at 0.3 eV, the lowest energy that is looked at, so no onset is given. A clear window, in which it stays under 1 just above the plasmon, is looked for only where the plasmon lies under 5 eV.", "Between 0.5 and 5 eV, a small sphere of it in water absorbs with its most prominent peak at 2.90 eV, where its cross-section for each volume is 28 μm² per μm³ and ε is −0.06 + 10i. By 5 eV that cross-section has risen further, to 49. The sphere's plasmon needs ε₁ near −3.5 and a small ε₂.", "The remaining notes are on the crystal's structure and ground state.", "Spin–orbit coupling takes the ground state's density of states at the Fermi level from 0.86 to 1.04 per eV per atom. So large a change may come from a sharp peak, and is then unreliable."]}, "run_times": {"this_property": ["r²SCAN single point with independent-particle optics (3 atoms, 16×16×16 k-mesh, 50 bands, k·p interpolation between the k-points, spin-polarised): 60 s on 4 vCPUs (AMD EPYC)."]}}